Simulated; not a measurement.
{"formula": "CsRbGeTe3", "space_group": "C2/m", "property": "electric field gradients and quadrupole couplings", "method": {"name": "r²SCAN+rVV10", "program": "dft", "known_error": "In our tests on 74 crystals, 83 quadrupole couplings of various elements lay typically 10% from the measured ones, and within 25% four times in five, though small ones can be far off."}, "notes": ["The gradients are for atoms at rest. Vzz is the tensor's principal value of largest size. A coupling is the size of eQVzz/h, for the isotope's tabulated quadrupole moment Q (Stone, IAEA, INDC(NDS)-0833, 2021). A site's number counts its element's sites in the structure's order.", "Spin–orbit coupling is left out, which can move the gradients at and beside Te. In our tests it moved some heavy elements' by next to nothing, and Bi's in Bi₂Se₃ by over half.", "The remaining notes are on the crystal's structure and ground state.", "Without spin–orbit coupling, a narrow gap in r²SCAN+rVV10 of a compound of Sb, Te, Hg or Tl can be too wide as well as too narrow.", "With spin–orbit coupling a gap in r²SCAN+rVV10 is usually too narrow, so it needn't be nearer the real one than the gap without."], "values": {"sites": {"Cs": {"Vzz_1e21_V_per_m2": 5.88, "asymmetry": 0.11, "isotope": "133Cs", "quadrupole_coupling_size_MHz": 0.487, "highest_NQR_line_MHz": 0.104}, "Rb": {"Vzz_1e21_V_per_m2": 1.95, "asymmetry": 0.08, "Vzz_axis": "at 46° to its shortest bond (to Te)", "isotope": "87Rb", "quadrupole_coupling_size_MHz": 6.29, "highest_NQR_line_MHz": 3.15}, "Ge": {"Vzz_1e21_V_per_m2": -6.8, "asymmetry": 0.74, "isotope": "73Ge", "quadrupole_coupling_size_MHz": 32.2, "highest_NQR_line_MHz": 5.13}, "Te1": {"Vzz_1e21_V_per_m2": -54.1, "asymmetry": 0.48}, "Te2": {"Vzz_1e21_V_per_m2": 66.6, "asymmetry": 0.09}, "Te3": {"Vzz_1e21_V_per_m2": 63.9, "asymmetry": 0.09}}}, "structure": {"cell": {"a": 14.808, "b": 7.688, "c": 10.831, "beta": 124.04}, "sites": [["Cs", "4i", 0.199, 0, 0.8305], ["Rb", "4i", 0.4087, 0, 0.63], ["Ge", "4i", 0.1215, 0, 0.1909], ["Te", "4g", 0, 0.2525, 0], ["Te", "4i", 0.11, 0, 0.4151], ["Te", "4i", 0.3102, 0, 0.2417]], "relaxed_in": "r²SCAN+rVV10", "starting_structure": "a calculated one from the Open Quantum Materials Database"}, "ground_state": {"method": "r²SCAN+rVV10", "program": "dft", "energy_above_hull_meV_per_atom": 23, "magnetic_order": "none"}, "notes_on_the_results": {"notes": ["The remaining notes are on the crystal's structure and ground state.", "The crystal's relaxation began in space group P-1 with 12 atoms in the primitive cell, and ended within 0.03 Å of the higher symmetry of space group C2/m."]}, "run_times": {"this_property": ["r²SCAN+rVV10 single point with electric field gradients (12 atoms, 100 k-points): 27 s on 16 vCPUs (Intel Xeon)."]}}